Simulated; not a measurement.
{"formula": "La2MgPd4Ga3", "space_group": "P-4m2", "property": "Bader charges", "method": {"name": "r²SCAN, with Bader's analysis of the density", "program": "our DFT code", "known_error": "In our tests on over 100 crystals, our DFT code's and VASP's mean charges of an element differed by 0.01 e in the median, and by about 0.3 e at most, in perchlorates, where our DFT code's match a calculation with all the electrons."}, "notes": ["Sites are numbered by element in the order of the structure's list, and are given only where an element's atoms differ by 0.05 e or more.", "A Bader charge is not an oxidation state: in a salt it's usually smaller, and in an alloy it also counts how the atoms share the space.", "Our own script averages the atoms' charges, and gives any maximum of the density on a bond between two like atoms of a non-metal or metalloid to those atoms.", "Electrons between the atoms, as in an electride, count as an atom's unless the density has a maximum there."], "values": {"mean_charges_e": {"La": 1.57, "Mg": 1.48, "Pd": -1.18, "Ga": 0.02}, "charges_of_unlike_sites_e": {"Pd1": -0.79, "Pd2": -0.8, "Pd3": -1.56, "Ga1": -0.17, "Ga2": 0.12}, "mean_basin_volumes_Å3": {"La": 22.6, "Mg": 6.7, "Pd": 24.1, "Ga": 17.2}}, "structure": {"cell": {"a": 4.338, "c": 10.632}, "sites": [["La", "2g", 0, 0.5, 0.2593], ["Mg", "1a", 0, 0, 0], ["Pd", "1c", 0.5, 0.5, 0.5], ["Pd", "1d", 0, 0, 0.5], ["Pd", "2g", 0, 0.5, 0.8602], ["Ga", "1b", 0.5, 0.5, 0], ["Ga", "2g", 0, 0.5, 0.6218]], "relaxed_in": "r²SCAN", "starting_structure": "a calculated one from the Alexandria database"}, "ground_state": {"method": "r²SCAN", "program": "our DFT code", "energy_above_hull_meV_per_atom": 22, "magnetic_order": "none"}, "run_times": {"this_property": ["Our DFT code, r²SCAN single point with Bader charges (10 atoms, 432 k-points): 38 s on 4 vCPUs (AMD EPYC)."]}}